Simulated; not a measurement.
{"formula": "Ba2HgO3", "space_group": "R-3m", "property": "spin–orbit splittings at the band edges", "method": {"name": "r²SCAN with spin–orbit coupling", "program": "dft", "known_error": "In our tests on 11 semiconductors with no atom heavier than tellurium, r²SCAN's split-off energies were typically 5% under the measured ones (in Carrier and Wei, arXiv:cond-mat/0403409), while its gaps are usually too narrow, and its spin splittings have had only one test against measurement (Sakano et al., arXiv:1205.3005)."}, "notes": ["The bands, and so the gap, were made self-consistent with spin–orbit coupling, with no atom moved.", "The crystal has an inversion, which with time reversal keeps every level twofold, so no band's spins are split.", "Coordinates of k are in the reciprocal axes of the conventional cell.", "The remaining notes are on the crystal's structure and ground state.", "The gap in r²SCAN is typically 20 to 30% too narrow, by our tests."], "structure": {"cell": {"a": 4.028, "c": 29.076}, "sites": [["Ba", "6c", 0, 0, 0.2208], ["Hg", "3a", 0, 0, 0], ["O", "3b", 0, 0, 0.5], ["O", "6c", 0, 0, 0.0675]], "relaxed_in": "r²SCAN", "starting_structure": "a calculated one, made by putting other elements into a structure from the Materials Project or the Crystallography Open Database and relaxing it with the learned potential PET-OMat"}, "values": {"r²SCAN_gap_without_the_coupling_eV": 2.68, "r²SCAN_gap_with_the_coupling_eV": 2.6, "valence_top_at": "zone-boundary point k = (0.5, 0, 0.5)", "conduction_bottom_at": "zone-boundary point k = (0.5, 0, 0.5)", "valence_split_off_energy_eV": 0.17, "valence_spin_splitting_meV": 0, "valence_spin_splitting_coefficient_α_eV_Å": 0, "conduction_spin_splitting_meV": 0, "conduction_spin_splitting_coefficient_α_eV_Å": 0}, "ground_state": {"method": "r²SCAN", "program": "dft", "energy_above_hull_meV_per_atom": 8, "magnetic_order": "none"}, "notes_on_the_results": {"notes": ["Without the coupling, the valence edge at the zone-boundary point k = (0.5, 0, 0.5) has three levels within 271 meV. With it, the second pair of levels there lies 104 meV lower than the first, and the third 340 meV lower. That fits one threefold level which the crystal field has split, with a split-off energy of 168 meV, though the levels' orbitals weren't examined.", "Without the coupling, the conduction edge isn't a threefold level that lies clear of the other bands, so it gets no split-off energy."]}, "run_times": {"this_property": ["r²SCAN+SOC single point with band energies (6 atoms, 100 k-points, with a search for the band edges over many further k-points): 9 s on 16 vCPUs (AMD EPYC)."]}}